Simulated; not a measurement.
{"formula": "Rb2KH3", "space_group": "Immm", "property": "lattice thermal conductivity", "of": {"temperature_K": 600}, "method": {"name": "the phonons' Boltzmann equation with three-phonon, four-phonon and isotope scattering, and wave-like tunnelling between branches, on forces from r²SCAN+rVV10", "program": "The DFT code, phono3py 4.13 and FourPhonon 1.3, with our own scripts for the force constants", "known_error": "In our tests near 300 K, some in PBEsol, crystals that were too anharmonic for this method or had imaginary modes came out at 0.3 to 4 times the measured value."}, "notes": ["Rb and K are ordered here on sites with like surroundings, over which a real sample may mix them at random. The conductivity is the ordered model's. Scattering by disorder is left out, so the disordered alloy's may be several times lower, above all where it mixes unlike masses.", "Wavevectors q are in the reciprocal axes of the conventional cell.", "The remaining notes are on the crystal's structure and ground state.", "The gap in r²SCAN+rVV10 is typically 20 to 30% too narrow, by our tests."], "caution": "Some of these results are doubtful; see the notes after them.", "structure": {"cell": {"a": 4.117, "b": 5.854, "c": 12.408}, "sites": [["Rb", "4i", 0, 0, 0.3333], ["K", "2a", 0, 0, 0], ["H", "2d", 0.5, 0, 0.5], ["H", "4j", 0.5, 0, 0.1579]], "relaxed_in": "r²SCAN+rVV10", "starting_structure": "a calculated one from the Alexandria database"}, "values": {"conductivity_W_per_m_K": null}, "ground_state": {"method": "r²SCAN+rVV10", "program": "dft", "energy_above_hull_meV_per_atom": 4, "magnetic_order": "none"}, "notes_on_the_results": {"notes": ["The conductivity isn't settled, since in displacements as large as thermal motion's at 600 K the cubic forces are 39.0% of the harmonic ones, and we trust force constants of the lattice at rest only up to 30%. The fitted force constants give no imaginary phonon.", "Its phonons' widths are on average 27.4% of their frequencies, counting none as over 100%, where we trust this perturbation theory only up to 8%. Without four-phonon scattering, whose calculated rates are unsure once they are so high, the mean width would be 18.1%. The solution itself came to 1.17 W/(m K), as a mean over directions. That and the figures below may be far off, and count as no values. In our tests, crystals that were too anharmonic mostly came out at 0.4 to 0.9 times their measured conductivities, but CuI at 4 times. The force constants were fitted to the forces in 156 randomly displaced supercells, with Born charges found by perturbation theory with r²SCAN.", "By direction, the solution came to 1.29 W/(m K) along a, 1.13 along b and 1.09 along c.", "The heat capacity is 1.53 MJ/(m³ K). In displacements as large as classical thermal motion's, the cubic forces are 39% of the harmonic ones. The strongest bonds set that figure, which says little of a loosely held atom. Over all the modes, most of which carry little heat, the phonons' widths are on average 27.4% of their frequencies, and would be 18.1% without four-phonon scattering. Four-phonon collisions make 22% of the scattering of those that carry the heat.", "Half of the heat is carried by phonons below 34 cm⁻¹, and nine tenths below 80, in a spectrum that reaches 789 and whose widest gap runs from 126 to 428. Half is carried by free paths of over 13 nm, in modes that hold 1.2% of the heat capacity. Half is carried by phonons that are faster than 1.7 km/s, and half by those that live longer than 6.8 ps. These medians follow whichever modes still carry the heat, so more scattering can raise them.", "By frequency, in steps of 20 cm⁻¹ from zero, the shares of the heat are 22, 37, 21, 10, 4 and 3%, with 3% above 120. By branch, counted from the lowest at each wavevector, the first 6 carry 41, 19, 18, 4, 4 and 3%, and the other 12 together 10%.", "These are the 8 modes with the largest shares of the heat on this mesh of 2,210 wavevectors, each with its number of equivalent wavevectors, its frequency, speed and lifetime, and their joint share: branch 1 at q = (0, 1/13, 0), ×2, 8 cm⁻¹, 1.8 km/s, 180 ps, 2.5%; branch 1 at q = (1/17, 1/13, 1/5), ×8, 15 cm⁻¹, 1.8 km/s, 48 ps, 2.4%; branch 1 at q = (1/17, 0, 1/5), ×4, 13 cm⁻¹, 1.7 km/s, 82 ps, 2.2%; branch 1 at q = (1/17, 0, 0), ×2, 8 cm⁻¹, 1.8 km/s, 130 ps, 2.0%; branch 1 at q = (0, 0, 1/5), ×2, 10 cm⁻¹, 1.8 km/s, 110 ps, 2.0%; branch 3 at q = (0, 1/13, 1/5), ×4, 22 cm⁻¹, 3.1 km/s, 22 ps, 1.9%; branch 1 at q = (1/17, 2/13, 1/5), ×8, 20 cm⁻¹, 1.8 km/s, 38 ps, 1.6%; branch 3 at q = (1/17, 1/13, 0), ×4, 20 cm⁻¹, 3.1 km/s, 19 ps, 1.6%. The modes nearest Γ also stand for the longer waves that the mesh misses, so their shares, and those of the lowest frequencies, depend on the mesh. The four-phonon rates are sampled at random, so the lifetime and share of a mode that is scattered mostly that way can be far off.", "It would be 28% higher without four-phonon scattering, the same with one isotope of each element, and 1% lower by relaxation times, which treat every collision as resisting the flow. Tunnelling between modes gives 24% of it, or 0.27 W/(m K), which is left out of the shares of the heat above. Our own correction for the longest sound waves, which phono3py's mesh samples poorly, gives 7% of the conductivity. In grains of 100 nm, whose walls scatter every phonon, it is 0.98 W/(m K), or 84% as much. That includes 0.27 W/(m K) of tunnelling, which was calculated again with the walls' scattering added to the modes' widths. Of the heat in those grains, tunnelling aside, half is carried below 40 cm⁻¹ and nine tenths below 92, and the lowest three branches carry 73%. With tunnelling, the conductivity within such a grain is 1.12 W/(m K) along a, 0.92 along b and 0.88 along c. Tunnelling isn't calculated again for the mean values without four-phonon scattering and with one isotope of each element, but is held at 0.27 W/(m K).", "By the fitted force constants, the lowest optical mode at Γ is 57 cm⁻¹, moving the atoms mostly along a, with 100% of its kinetic energy on Rb; and the lowest mode of the waves that double the cell, at q = (0, 1/2, 1/2), is 42 cm⁻¹, moving the atoms mostly along a, with 99% of its kinetic energy on Rb. A mode can be low because its atoms are heavy, so these shares needn't show which atom is held most loosely.", "At 600 K its phonons are strongly damped. Heat then also shifts their frequencies, which is left out, and can change the value by a third or more. Hydrogen's zero-point motion is large, and its effect on the force constants is left out. In our test, r²SCAN gave LiH 1.5 times its measured conductivity, and NaH 3 times a pressed pellet's.", "A separate calculation of its harmonic spectrum, by frozen waves, found no imaginary mode at its own wavevectors."]}, "run_times": {"this_property": ["Drawing of randomly displaced supercells: 1 s on 4 vCPUs (AMD EPYC).", "r²SCAN+rVV10 single point, 74 runs: from 4 s (18 atoms, 48 k-points) to 22 s (30 atoms, 32 k-points) on 16 vCPUs, summing to 11 min.", "r²SCAN+rVV10 single point, 86 runs: from 10 s (18 atoms, 12 k-points) to 22 s (24 atoms, 12 k-points) on 4 vCPUs (Intel Xeon), summing to 21 min.", "r²SCAN DFPT permittivity and Born charges with their ground state (6 atoms, 64 k-points, further k-points of its own for the field's response): 17 s on 4 vCPUs (Intel Xeon).", "phono3py and FourPhonon, phonon Boltzmann transport with three-phonon scattering and randomly sampled four-phonon processes, after a fit of force constants to given forces (6 atoms, 2,210 three-phonon q-points): 6.0 min on 16 vCPUs (AMD EPYC).", "Together these used 6.0 vCPU-hours."]}}